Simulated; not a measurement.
{"formula": "Ni2PtAl", "space_group": "P4/mmm", "property": "relaxed structure and formation energy", "method": {"name": "r²SCAN", "program": "dft", "known_error": "On magnetic metals in our tests, it missed measured formation enthalpies by 0.08 eV per atom and volumes by 2% on average. Its competing phases and elements may have used any of our builds. Put on one zero, their energies agreed within 0.13 meV per atom in nine of ten, but about one magnetic run in fifty ended in another state."}, "notes": ["A learned potential took the relaxation's first steps, and DFT finished it. No distortion of lower symmetry was looked for, except any that an order of spins or orbitals brings, so the crystal may be unstable against one.", "The values with spin–orbit coupling rest on a further run, with no atom moved and the spins started along c. All the others leave it out.", "The hull is built from a list of measured and predicted phases of these elements, in the same method. Most of those were relaxed by a learned potential and then loosely by DFT, which in a few left the potential's cell as it was.", "In our tests the cohesive energies of 22 transition metals missed by 0.4 eV per atom on average, and a compound carries its elements' errors in proportion.", "The states at the Fermi level are averaged over about 0.1 eV.", "The formation energy is relative to ferromagnetic fcc Ni, fcc Pt and fcc Al.", "Our list of phases has no other structure of this formula, so none was compared.", "r²SCAN can give a metal moments that are too large, or that the real one lacks, and can choose the wrong order."], "structure": {"cell": {"a": 3.629, "c": 3.74}, "sites": [["Ni", "2e", 0, 0.5, 0.5], ["Pt", "1a", 0, 0, 0], ["Al", "1c", 0.5, 0.5, 0]], "relaxed_in": "r²SCAN", "before_relaxation": {"source": "a calculated one from the Alexandria database", "space_group": "P4/mmm", "cell": {"a": 3.675, "c": 3.752}, "sites": [["Ni", "2e", 0, 0.5, 0.5], ["Pt", "1a", 0, 0, 0], ["Al", "1c", 0.5, 0.5, 0]]}}, "values": {"formation_energy_eV_per_atom": -0.592, "energy_above_hull_meV_per_atom": 0, "cohesive_energy_eV_per_atom": 5.24, "band_gap_eV": 0.0, "states_at_fermi_level_per_eV_per_atom": 0.45, "unenhanced_sommerfeld_coefficient_mJ_per_K2_per_mol_of_atoms": 1.05, "density_g_per_cm3": 11.44, "volume_Å3_per_atom": 12.32, "magnetic_order": "ferromagnetic", "kind_of_order_is_decided_in_this_method": true, "net_moment_μB_per_formula_unit": 0.91, "formation_energy_with_spin_orbit_eV_per_atom": -0.585, "band_gap_with_spin_orbit_eV": 0.0, "states_at_fermi_level_with_spin_orbit_per_eV_per_atom": 0.47, "dimensions_of_bonding": 3, "is_polar": false, "nearest_neighbours_Å": {"Ni–Ni": 2.57, "Pt–Al": 2.57}, "neighbours": {"Ni": "4 Ni at 2.57 Å, 4 Pt at 2.61 Å and 4 Al at 2.61 Å [cuboctahedron]", "Pt": "4 Al at 2.57 Å and 8 Ni at 2.61 Å [cuboctahedron]", "Al": "4 Pt at 2.57 Å and 8 Ni at 2.61 Å [cuboctahedron]"}, "shortest_distances_of_other_pairs_Å": {"Pt–Pt": 3.63, "Al–Al": 3.63}, "lowest_mixture_of_other_formulas": [{"formula": "Ni5PtAl2", "space_group": "Pbam", "share_of_atoms": 0.667, "formation_energy_eV_per_atom": -0.5, "structure_is_from": "Alexandria"}, {"formula": "Pt2NiAl", "space_group": "P4/mmm", "share_of_atoms": 0.333, "formation_energy_eV_per_atom": -0.711, "structure_is_from": "Alexandria"}], "energy_above_that_mixture_meV_per_atom": -22}, "notes_on_the_results": {"notes": ["The relaxed crystal is itself among the listed phases, one built by analogy with a form of Ni₂PtGa."]}, "run_times": {"relaxation_and_ground_state": ["The learned potential PET-OMat, first guess at the structure, which DFT may not use (4 atoms): 13 s on 4 vCPUs (AMD EPYC).", "r²SCAN single point, 7 runs: from 6 s (4 atoms, 864 k-points, light settings) to 41 s (16 atoms, 216 k-points, spin-polarised, light settings) on 4 vCPUs (AMD EPYC), summing to 2.1 min.", "r²SCAN single point, 2 runs (16 atoms, spin-polarised): 12 s (256 k-points, light settings) and 35 s (1,014 k-points) on 16 vCPUs (AMD EPYC).", "r²SCAN relaxation (4 atoms, 686 k-points, spin-polarised, 5 steps): 15 s on 4 vCPUs (AMD EPYC).", "r²SCAN relaxation, 3 runs (spin-polarised): from 15 s (4 atoms, 4,056 k-points, 4 steps) to 40 s (16 atoms, 1,014 k-points, 4 steps) on 16 vCPUs (AMD EPYC), summing to 71 s.", "r²SCAN single point, 6 runs (spin-polarised, light settings): from 23 s (8 atoms, 432 k-points) to 2.1 min (16 atoms, 6×6×6 k-mesh) on 4 vCPUs (AMD EPYC), summing to 5.9 min.", "r²SCAN single point with band energies (4 atoms, 4,056 k-points, bands at 370 k-points, spin-polarised): 14 s on 16 vCPUs (AMD EPYC).", "r²SCAN single point with density of states (4 atoms, 2,662 k-points, spin-polarised): 23 s on 4 vCPUs (AMD EPYC).", "r²SCAN+SOC single point with density of states (4 atoms, 2,662 k-points): 22 s on 16 vCPUs (AMD EPYC).", "Together these used 76 vCPU-minutes."]}}